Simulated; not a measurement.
{"formula": "CaZrO3", "space_group": "Pnma", "property": "refractive index and optical absorption", "method": {"name": "r²SCAN by independent particles, moved to HSE06's gap, without excitons, local fields, phonons or spin–orbit coupling", "program": "dft", "known_error": "In our tests on 54 crystals with direct gaps over 1.2 eV, it missed the refractive index measured below the gap by 3% on average, while Abbe numbers were about a quarter too high, and absorption near the edge was often only half the measured."}, "notes": ["The remaining notes are on the crystal's structure and ground state.", "A crystal with this formula and space group has been made, but this one began from another, predicted structure, and needn't have the same arrangement of atoms.", "The gap in r²SCAN is typically 20 to 30% too narrow, by our tests."], "caution": "The crystal's structure or ground state is in some doubt; see the notes after the results.", "values": {"refractive_index_at_long_wavelengths": 2.02, "electronic_permittivity": 4.1, "refractive_index_at_589_nm": 2.06, "refractive_index_at_589_nm_by_polarisation": {"along a": 2.02, "along b": 2.08, "along c": 2.08}, "birefringence_at_long_wavelengths": 0.054, "birefringence_at_589_nm": 0.056, "abbe_number": 41, "onset_of_direct_absorption_at_1_per_μm_eV": 5.43, "onset_above_band_gap_eV": 0.21, "onset_of_direct_absorption_at_10_per_μm_eV": 5.73, "direct_absorption_at_589_nm_per_μm": 0, "efficiency_of_an_ideal_solar_cell_0.5_μm_thick_by_direct_absorption_percent": 0.0}, "measured": ["Measured: refractive index 2.06 (orthorhombic perovskite, at 589 nm, greatest principal value).", "Measured: refractive index 2.05 (orthorhombic perovskite, at 589 nm, least principal value)."], "structure": {"cell": {"a": 5.883, "b": 3.258, "c": 12.562}, "sites": [["Ca", "4c", 0.1551, 0.25, 0.204], ["Zr", "4c", 0.2581, 0.25, 0.9523], ["O", "4c", 0.0226, 0.25, 0.4089], ["O", "4c", 0.1565, 0.25, 0.7975], ["O", "4c", 0.3666, 0.25, 0.5483]], "relaxed_in": "r²SCAN", "starting_structure": "a calculated one from the Alexandria database"}, "ground_state": {"method": "r²SCAN", "program": "dft", "energy_above_hull_meV_per_atom": 59, "magnetic_order": "none"}, "notes_on_the_results": {"notes": ["Every transition is moved up by 1.08 eV, which makes the least direct gap 5.22 eV, as in HSE06. That is also its band gap.", "The transition across r²SCAN's least direct gap, at Γ, is forbidden or nearly so: its Kane energy 2|p|²/m is under 0.01 eV. The first transition at that point whose mean Kane energy is 1 eV or more lies 1.42 eV higher.", "Some polarisation reaches 1 per μm at 5.39 eV, and at 5.64 eV all of them do, a spread of 0.25 eV. By axis, it is first reached at 5.39 eV along a, 5.64 eV along b and 5.43 eV along c.", "Up to 12 eV, the mean ε₂, smoothed by 0.1 eV, has a peak of 7.9 at 9.7 eV.", "The onsets share the error of HSE06's gap. In our tests on crystals other than halides to which it gave 4 to 6 eV, HSE06 missed 14 measured band gaps by 0.4 eV on average, nearly always too narrow, and 28 edges of absorption by as much, either way.", "The remaining notes are on the crystal's structure and ground state.", "The crystal lies 59 meV per atom above another structure of this formula, a measured one (COD 1532747) in space group Pnma too but with its atoms arranged differently."]}, "run_times": {"this_property": ["HSE06 single point with band energies (20 atoms, 24 k-points, bands at 2 k-points): 17 s on 16 vCPUs (AMD EPYC).", "r²SCAN single point with independent-particle optics (20 atoms, 80 k-points, 40-point k-mesh for the optics, 175 bands, k·p interpolation between the k-points): 62 s on 4 vCPUs (AMD EPYC).", "r²SCAN single point with independent-particle optics (20 atoms, 80 k-points, 1 k-point for the optics, 73 empty bands): 19 s on 4 vCPUs (AMD EPYC).", "Together these used 9.9 vCPU-minutes."]}}